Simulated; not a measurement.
{"formula": "Sr2AmO4", "space_group": "Pbam", "property": "magnetic ground state among collinear orders", "method": {"name": "r²SCAN", "program": "dft", "known_error": "On compounds of Ce, Yb and the actinides in our tests, it told rightly whether a magnet has a net moment or is an antiferromagnet in 29 of 41, and gave moments to 30 of 43 that have no magnetic order."}, "notes": ["The moments are spins alone, and a site's is that within a sphere whose radius is about 0.4 of its atom's shortest bond.", "A label such as O2 counts that element's sites, in the structure's order.", "The values with spin–orbit coupling rest on a further run, with no atom moved and the spins started along c. All the others leave it out.", "Nearly all the compounds of Am from which the hull is built are copies of like elements' compounds, so a missing competing phase is likelier than usual.", "A partly filled 5f shell has several states in r²SCAN, and a calculation can end in one that is up to 0.1 eV per atom above the lowest, with another gap and another ranking of the magnetic orders. In our tests against measurement, r²SCAN bound trivalent americium too weakly, by about 0.8 eV for each Am atom, and tetravalent by 0.4. So it can make americium divalent where it really isn't.", "The moments on americium are the spins alone, without the orbital moment, which opposes the spin and is usually as large or larger. The real moments on americium, and their order, may be quite different, or they may vanish.", "r²SCAN puts the filled 5f levels of americium too high and the empty ones too low, so the real gap may be much wider than r²SCAN's, as it was by 1.5 to 2 eV in our tests of three dioxides.", "With spin–orbit coupling a gap in r²SCAN is usually too narrow, so it needn't be nearer the real one than the gap without."], "caution": "Some of these results are doubtful; see the notes after them.", "values": {"magnetic_order": "antiferromagnetic", "kind_of_order_is_decided_in_this_method": true, "net_moment_μB_per_formula_unit": 0.0, "site_moments_μB": {"Am": [4.55, -4.55], "O2": [0.06, -0.06]}, "with_spin_orbit": {"sizes_of_spin_moments_μB": {"Am": 4.36}}, "without_it_on_the_same_k_points": {"sizes_of_spin_moments_μB": {"Am": 4.55}}, "list_of_orders": [{"order": "spins opposed in all of the Am–Am pairs at 3.61 Å, none at 5.95 Å and none at 6.10 Å", "energy_meV_per_magnetic_atom": -5.8}, {"order": "the ground state's order (spins opposed in all of the Am–Am pairs at 3.61 Å, half at 5.95 Å and all at 6.10 Å)", "energy_meV_per_magnetic_atom": -5.8}, {"order": "spins opposed in all of the Am–Am pairs at 3.61 Å, half at 5.95 Å and none at 6.10 Å", "energy_meV_per_magnetic_atom": -5.4}, {"order": "spins opposed in all of the Am–Am pairs at 3.61 Å, all at 5.95 Å and none at 6.10 Å", "energy_meV_per_magnetic_atom": -5.2}, {"order": "parallel spins", "energy_meV_per_magnetic_atom": 0}]}, "structure": {"cell": {"a": 6.102, "b": 10.221, "c": 3.609}, "sites": [["Sr", "4g", 0.0658, 0.3201, 0], ["Am", "2b", 0, 0, 0.5], ["O", "4g", 0.2221, 0.0459, 0], ["O", "4h", 0.141, 0.8072, 0.5]], "relaxed_in": "r²SCAN", "starting_structure": "a guess, made by putting other elements into another crystal's structure, with its cell estimated from like compounds, by learned potentials and a fit to DFT's volumes"}, "ground_state": {"method": "r²SCAN", "program": "dft", "energy_above_hull_meV_per_atom": 0}, "notes_on_the_results": {"notes": ["By their coarse meshes of k-points, the list's energies can be several meV off.", "Spins are opposed in all of the Am–Am pairs at 3.61 Å. The spins form (101) layers 1.6 Å apart, two up and two down.", "This is the lowest state found from eight collinear starts. The list's distances and energies, per Am, are from rougher runs with fewer k-points, on the structure relaxed from parallel spins. With the two compared states relaxed and with the full k-points, this state lies 5.9 meV per Am below parallel spins. The list leaves out further states, from +1.3 up. In the list, the state at 0 is a metal."]}}